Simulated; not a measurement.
{"formula": "TaPd3", "space_group": "I4/mmm", "property": "relaxed structure and ground state", "method": {"name": "RPBE", "program": "dft", "in_general": "The crystal is relaxed with density functional theory in a plane-wave PAW code, using RPBE, a GGA functional, with spin. DFT starts from a learned potential's guess (PET-MAD or PET-OMat) where that lies near the starting structure, and from the starting structure too where the guess goes far. A few collinear magnetic orders are tried wherever a moment survives, and the relaxation keeps the starting symmetry unless such an order lowers it. All this is at 0 K, for perfectly ordered crystals, without zero-point energy, spin–orbit coupling, a Hubbard U or long-range dispersion forces."}, "structure": {"cell": {"a": 3.953, "c": 8.122}, "sites": [["Ta", "2a", 0, 0, 0], ["Pd", "2b", 0, 0, 0.5], ["Pd", "4d", 0, 0.5, 0.25]], "relaxed_in": "RPBE", "starting_structure": "a measured one from the Crystallography Open Database", "before_relaxation": {"space_group": "I4/mmm", "cell": {"a": 3.88, "c": 7.978}, "sites": [["Ta", "2a", 0, 0, 0], ["Pd", "2b", 0, 0, 0.5], ["Pd", "4d", 0, 0.5, 0.25]]}}, "values": {"volume_Å3_per_atom": 15.86, "density_g_per_cm3": 13.09, "formation_energy_eV_per_atom": -0.462, "band_gap_eV": 0.0, "magnetic_order": "none"}, "measured": ["Measured at an unlisted temperature: a = 3.880 Å and c = 7.978 Å (Transactions of the Metallurgical Society of AIME 227, 1028, 1963; COD 1523443). The relaxed volume is 5.7% larger."], "notes_on_the_results": {"notes": ["Relaxed TaPd₃: space group I4/mmm, 4 atoms in the primitive cell, 15.86 Å³ per atom, 13.09 g/cm³", "Neighbours: Ta has 12 Pd (4 at 2.79 and 8 at 2.83 Å) [cuboctahedron]. Pd1 has 4 Ta at 2.79 Å and 8 Pd at 2.83 Å [cuboctahedron]. Pd2 has 8 Pd (4 at 2.79 and 4 at 2.83 Å) and 4 Ta at 2.83 Å [cuboctahedron]. The shortest Ta–Ta distance is 3.95 Å.", "Formation energy: −0.462 eV per atom, from bcc Ta (space group Im-3m) and fcc Pd (space group Fm-3m, ferromagnetic in RPBE, unlike the real metal).", "Magnetism: no moments. No lower state came from starting with parallel or opposed spins.", "Band gap (RPBE): none, so it is a metal. The density of states at the Fermi level, averaged over about 0.1 eV, is 0.37 per eV per atom."]}, "run_times": {"this_calculation": ["RPBE single point, 8 runs: from 3 s (4 atoms, 600 k-points, light settings) to 9 s (8 atoms, 300 k-points, spin-polarised, light settings) on 4 vCPUs (AMD EPYC), summing to 42 s.", "RPBE relaxation, 2 runs (4 atoms): 5 s (600 k-points, 5 steps) and 12 s (3,456 k-points, 4 steps) on 4 vCPUs (AMD EPYC).", "RPBE single point with band energies (4 atoms, 800 k-points, bands at 278 k-points): 6 s on 4 vCPUs (AMD EPYC).", "Together these used 4.3 vCPU-minutes."]}}